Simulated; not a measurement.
{"what": "The least recoil energy that knocks Si off a surface, as in sputtering and in the ion step of plasma atomic layer etching", "surface": "α-cristobalite SiO₂(101) with 4.9 single silanols per nm², then modified (OH replaced by Cl: 2 in the cell, or 1.2 per nm²)", "kick": "It's given to the Si atom, along the outward normal.", "series": "Other records change the material, its ending, the modifier, its coverage, the kicked atoms or the angle.", "method": "Born–Oppenheimer molecular dynamics in plane-wave PAW DFT, with r²SCAN in VASP, a cutoff of 400 eV and no dipole correction. It has Γ alone, Gaussian smearing of 0.08 eV, whose free energy it follows, and the PAW files Cl, H, O and Si.", "search": "The kicked atoms are given one common velocity, and the rest start still, at 0 K. Velocity Verlet moves them on VASP's forces, with no thermostat and a time step that keeps each move under about 0.1 Å. As bonds stretch, the electrons are solved again from spin-polarised starts, and a lower state is taken. A trial near the threshold then goes back to about where that state became the lower. The energy that it still gains is added to the outward motion of the kicked atoms and their ligands. A trial ends once the leading atom has turned back, or has come clear, with whatever it carries, by 2.5 Å more than the covalent radii's sum and at least 4 Å, or by 0.8 Å less once it's over the whole slab and pulled by under 0.2 eV/Å. One that does neither in 1.6 ps or 700 steps, or that nears the slab's next image, counts as not leaving. One that is clear counts as leaving if it has energy to spare. That is its kinetic energy along the normal, less the binding that remains and the numerical drift of the total energy, of which a hot molecule, or one with atoms that weren't kicked, is charged only its rise's share. The binding comes from the slab and the fragment calculated apart, each neutral and as it stands. Kicks are tried until one that takes it off and one that doesn't lie within 6%. That assumes that a stronger kick never does less, which can fail where the atom runs into others or can take them with it. Where that seemed likely, a weaker kick was tried too.", "limits": "This is one site and one direction, and counts only the first flight. What leaves is taken to be neutral, and the electrons stay in their lowest state that was found. Their total spin is free to change, which a real flight may be too quick for, and would then cost more. There are no vibrations, which would spread the threshold, and no spin–orbit coupling, which would lower it for a heavy open-shell atom. It isn't the ion energy at which sputtering begins, since an ion passes on only part of its energy, and that has to be turned outwards.", "check_against_measurements": "Three thresholds in r²SCAN were checked against electron-beam damage. A threshold's largest part is the energy to free an atom, which was checked by 24 elements' cohesive energies, without zero-point or spin–orbit terms. In r²SCAN those are a mean of 0.36 eV (6%) off, and the differences between elements 0.51 eV (25%), of which 94% have the right sign. The three thresholds meet the marks that were set beforehand, and those differences miss theirs, of 20%. Neither check has a surface of this sort, so it's unchecked.", "slab": "Cl₂H₁₄O₆₂Si₃₂, over 163 Å². The slab was cut from the bulk crystal, with two sheets of tetrahedra. Its lowest layers are held at the bulk's places, and their cut bonds are capped with H. Its top was annealed with the learned potential PET-MAD-S 1.6, and r²SCAN+rVV10 then chose among several forms. The modified layer is the lowest, in r²SCAN+rVV10 in our DFT code, of those that learned potentials proposed after 4,269 trial structures. A plasma leaves a layer that is less ordered, and often thicker. Its lattice is r²SCAN+rVV10's, from our DFT code. Its free atoms were relaxed in r²SCAN in VASP, to a largest force of 0.03 eV/Å.", "threshold_in_r²SCAN": {"eV": 29.7, "between_eV": [28.89, 30.48], "found": "as the middle of those two kicks, to within 2.7%", "the_Si_leaves_just_above_it_as": "Si", "ratio_to_the_frozen_removal_energy": 1.38}, "the_kicked_atoms": {"about": "In r²SCAN, before the kick. Bonds are judged by distance, up to 1.25 times the covalent radii's sum, but none is counted between a compound's cations, and only one for an H on a non-metal. Bader's charges scatter by about 0.1 e between like atoms.", "kicked_mass_Da": 28.1, "depth_of_the_Si_under_the_highest_atom_Å": 2.77, "bonds_to_the_rest_Å": {"Si–O": [1.61, 1.62, 1.62, 1.62]}, "in_the_way": "Going straight, a kicked Si would pass 1.31 Å from O 95. They're 1.62 Å apart at rest, and their covalent radii sum to 1.77. So it probably has to squeeze past, and the threshold may not be a measure of its bonds alone.", "Bader_charges_e": {"the_kicked_Si": 3.24, "mean_of_the_atoms_that_hold_it": {"O": -1.62}}, "the_slab's_gap_on_these_k_points_eV": 6.69}, "frozen_removal_energy": {"about": "The energy to take the kicked atoms far away with every atom frozen, theirs and the slab's, as single points on the r²SCAN structure. The slab and the free atoms are each neutral, and each the lowest that a few starting spins led to. The other methods start from r²SCAN's electronic states, and only rVV10 has long-range dispersion. Nothing relaxes, so it's more than a desorption energy.", "eV": {"r²SCAN": 21.56, "r²SCAN+rVV10": 21.7, "PBEsol": 21.85, "RPBE": 20.0, "HSE06": 21.5}, "the_methods": "agree that it costs energy", "spread_eV": 1.85, "spread_%_of_r²SCAN's": 8.6, "moments_in_r²SCAN_μB": {"free Si": 2, "the slab that is left": 4.0}}, "trials_in_r²SCAN": [{"kick_eV": 28.89, "outcome": "the Si turned back", "after_fs": 154, "steps_calculated": 121, "highest_rise_Å": 5.14, "gained_by_changes_of_spin_state_eV": 0.02, "drift_of_the_total_energy_%_of_the_kick": 0.8}, {"kick_eV": 30.48, "outcome": "Si leaves", "after_fs": 85, "steps_calculated": 76, "highest_rise_Å": 5.91, "kinetic_energy_along_the_normal_eV": 2.35, "binding_that_remains_eV": 0.61, "spare_eV": 1.61, "gained_by_changes_of_spin_state_eV": 0.02, "drift_of_the_total_energy_%_of_the_kick": 0.4}], "the_slowest_flight_that_left": {"about": "In r²SCAN, after the kick of 30.48 eV. The rise, the kinetic energy and the pull are along the normal, for the centre of mass of the kicked atoms with any ligands that hung on them, less any that have broken away. Their moment is that within the PAW spheres, which hold only part of it.", "columns": ["fs", "rise_Å", "kinetic_energy_eV", "the_cell's_potential_energy_eV", "pull_back_eV_per_Å", "moment_μB"], "rows": [[3.81, 0.54, 26.45, 3.85, 11.23, 0.0], [7.98, 1.07, 21.85, 6.73, 4.1, 0.18], [11.64, 1.51, 19.76, 8.57, 6.81, 0.3], [16.37, 2.03, 15.46, 12.17, 8.03, 0.11], [21.75, 2.55, 11.96, 15.03, 6.75, 0.02], [27.96, 3.07, 8.51, 18.17, 6.32, 0.06], [35.39, 3.58, 5.89, 20.47, 3.68, 0.24], [42.57, 4.01, 4.58, 21.8, 2.61, 0.3], [53.07, 4.56, 3.44, 22.29, 1.67, 0.36], [63.57, 5.04, 2.79, 23.01, 0.93, 0.43], [75.57, 5.55, 2.48, 23.08, 0.41, 0.47]], "hardest_pull_eV_per_Å": 11.23, "at_a_rise_of_Å": 0.54, "as_Si_comes_clear": {"angle_from_the_normal_deg": 23, "kinetic_energy_of_its_sideways_motion_eV": 0.41, "kinetic_energy_of_the_slab_eV": 4.43, "largest_move_of_an_atom_of_the_slab_Å": 2.09}}, "least_energy_of_a_particle_that_could_give_the_kick": {"about": "By the kinematics of one elastic head-on collision, from the r²SCAN threshold. They hold only for one direct hit from behind the atom, as by an electron that has crossed a thin foil, and aren't thresholds for a plasma's ions.", "an_ion_eV": {"He": 68.0, "Ne": 30.5, "Ar": 30.6, "Kr": 39.5, "Xe": 51.1}, "an_electron_keV": 295.0}, "tests_of_the_method": {"The frozen removal energy in r²SCAN on a shifted 2×2 mesh": {"eV": 21.56, "difference_eV": 0.0, "difference_%": 0.0}, "The frozen removal energy in r²SCAN with harder or semicore PAW files at 600 eV": {"eV": 21.42, "difference_eV": -0.14, "difference_%": -0.6}}, "structure": {"about": "In Å, with atoms counted from 0.", "cell": [[12.857, 0.0, 0.0], [-2.052, 12.692, 0.0], [0.0, 0.0, 22.6]], "symbols": ["O", "O", "O", "O", "Si", "Si", "Si", "Si", "O", "O", "O", "O", "Si", "Si", "Si", "Si", "O", "O", "O", "O", "O", "O", "O", "O", "Si", "Si", "Si", "Si", "O", "O", "O", "O", "H", "H", "H", "H", "H", "H", "H", "H", "Si", "Si", "Si", "Si", "O", "O", "O", "O", "O", "O", "O", "O", "O", "O", "O", "O", "O", "O", "O", "O", "Si", "Si", "Si", "Si", "O", "O", "O", "O", "Si", "Si", "Si", "Si", "O", "O", "O", "O", "O", "O", "O", "O", "Si", "Si", "Si", "Si", "O", "O", "O", "O", "Si", "Si", "Si", "Si", "O", "O", "O", "O", "O", "O", "O", "H", "H", "O", "O", "O", "H", "H", "H", "H", "Cl", "Cl"], "positions": [[7.535, 10.621, 3.332], [5.86, 1.102, 3.332], [11.262, 7.448, 3.332], [2.133, 4.275, 3.332], [8.264, 12.061, 3.355], [6.589, 2.542, 3.355], [-0.866, 8.888, 3.355], [2.862, 5.715, 3.355], [9.266, 0.518, 3.774], [5.539, 3.691, 3.774], [10.942, 10.037, 3.774], [1.812, 6.864, 3.774], [3.929, 9.813, 3.843], [2.254, 0.294, 3.843], [7.656, 6.64, 3.843], [11.383, 3.467, 3.843], [5.402, 9.162, 3.898], [1.675, 12.335, 3.898], [9.129, 5.989, 3.898], [0.0, 2.816, 3.898], [4.058, 11.358, 4.29], [2.383, 1.84, 4.29], [7.785, 8.186, 4.29], [11.512, 5.013, 4.29], [6.907, 9.536, 4.345], [5.232, 0.017, 4.345], [10.634, 6.363, 4.345], [1.505, 3.19, 4.345], [9.48, 12.096, 4.414], [7.806, 2.577, 4.414], [0.351, 8.923, 4.414], [4.078, 5.75, 4.414], [8.755, 12.333, 2.0], [7.08, 2.814, 2.0], [-0.375, 9.16, 2.0], [3.353, 5.987, 2.0], [3.405, 9.703, 2.474], [1.73, 0.184, 2.474], [7.132, 6.53, 2.474], [10.859, 3.357, 2.474], [9.108, 1.722, 4.852], [5.377, 4.891, 4.856], [10.774, 11.237, 4.853], [1.647, 8.063, 4.858], [2.949, 9.02, 4.859], [-0.773, 12.184, 4.86], [6.678, 5.847, 4.856], [10.408, 2.676, 4.856], [6.895, 10.146, 5.845], [5.228, 0.6, 5.857], [10.667, 7.0, 5.826], [1.532, 3.824, 5.829], [8.954, 1.17, 6.363], [5.206, 4.312, 6.356], [10.533, 10.679, 6.349], [1.456, 7.493, 6.358], [5.466, 8.549, 7.365], [1.792, 11.686, 7.427], [9.215, 5.35, 7.242], [0.181, 2.119, 7.275], [6.289, 9.938, 7.327], [4.635, 0.406, 7.344], [10.014, 6.755, 7.276], [0.907, 3.565, 7.289], [5.318, 11.176, 7.704], [3.633, 1.616, 7.705], [9.005, 7.955, 7.64], [-0.143, 4.733, 7.657], [9.473, 1.399, 7.883], [5.709, 4.533, 7.884], [11.06, 10.832, 7.871], [1.946, 7.65, 7.897], [10.933, 0.768, 8.12], [7.178, 3.908, 8.118], [-0.327, 10.17, 7.981], [3.417, 7.035, 8.097], [2.048, 9.214, 8.305], [-1.629, 12.383, 8.287], [5.823, 6.098, 8.235], [9.587, 2.961, 8.261], [4.944, 7.439, 8.431], [1.175, 10.556, 8.398], [8.713, 4.311, 8.382], [12.484, 1.09, 8.404], [7.479, 9.942, 8.418], [5.825, 0.442, 8.442], [11.176, 6.742, 8.402], [2.078, 3.618, 8.403], [5.125, 12.332, 8.817], [3.397, 2.783, 8.81], [8.778, 9.063, 8.801], [-0.373, 5.874, 8.786], [8.424, 0.654, 8.855], [4.675, 3.764, 8.862], [10.054, 10.056, 8.866], [0.904, 6.862, 8.85], [5.046, 7.984, 9.948], [8.912, 4.994, 9.851], [-0.162, 1.762, 9.873], [5.909, 8.229, 10.307], [9.811, 4.956, 10.214], [3.034, 2.151, 10.264], [8.462, 8.347, 10.222], [-0.725, 5.182, 10.217], [3.596, 1.465, 10.64], [8.704, 7.418, 10.338], [-0.353, 4.312, 10.411], [0.736, 1.724, 10.24], [1.189, 11.251, 10.314], [4.935, 11.542, 10.667]], "held_atoms": [0, 1, 2, 3, 4, 5, 6, 7, 8, 9, 10, 11, 12, 13, 14, 15, 16, 17, 18, 19, 20, 21, 22, 23, 24, 25, 26, 27, 28, 29, 30, 31, 32, 33, 34, 35, 36, 37, 38, 39], "kicked_atoms": [71], "direction_of_the_kick": [0, 0, 1], "moves_of_over_0.2_Å_by_the_end_of_the_trial_at_30.48_eV": {"O 48": [-0.16, -0.22, 0.08], "O 49": [-0.14, -0.2, 0.05], "O 55": [-0.22, 0.09, -0.08], "O 56": [-0.43, 0.1, 0.46], "O 57": [0.3, -0.38, 0.32], "Si 60": [-0.19, -0.13, 0.1], "Si 61": [-0.04, -0.23, 0.09], "O 65": [-0.06, -0.22, 0.07], "O 67": [0.53, 0.31, 0.42], "Si 69": [-0.17, 0.11, 0.05], "Si 71": [1.36, 0.55, 5.91], "O 73": [-0.09, 0.27, 0.02], "O 74": [0.14, -0.11, 0.12], "O 75": [-0.08, 0.2, 1.35], "O 76": [-0.06, 0.09, 1.34], "O 78": [-0.65, 0.04, 0.13], "Si 80": [-0.07, 0.18, 0.67], "Si 81": [0.05, -0.09, 0.46], "Si 91": [-0.2, -0.15, 0.49], "O 95": [-0.69, -0.54, 1.9], "O 96": [0.77, 0.19, 0.37], "H 99": [0.87, 0.11, -0.09], "H 100": [-0.07, -0.24, 0.02], "O 103": [-0.67, -0.58, -0.13], "H 104": [-0.28, -0.28, -0.22], "H 106": [-0.62, -0.57, -0.14], "Cl 108": [-0.19, 0.38, 0.19]}}, "run_times": ["r²SCAN relaxation in VASP (110 atoms): 305 s on 32 vCPUs (AMD EPYC).", "single point in VASP (r²SCAN), 7 runs (109 to 110 atoms): 50 to 2,691 s each on 32 vCPUs (AMD EPYC, Intel Xeon).", "single points of a free atom or molecule in VASP, in several spin states (r²SCAN), 2 runs (1 atoms): 33 to 129 s each on 16 vCPUs (AMD EPYC).", "a leg of a r²SCAN trajectory in VASP, 8 runs (110 atoms): 2,549 to 4,626 s each on 32 vCPUs (AMD EPYC, Intel Xeon).", "single points in VASP (r²SCAN, r²SCAN+rVV10, PBEsol, RPBE), 2 runs (109 to 110 atoms): 102 to 772 s each on 32 vCPUs (AMD EPYC).", "single points of a free atom or molecule in VASP, in several spin states (r²SCAN, r²SCAN+rVV10, PBEsol, RPBE) (1 atoms): 51 s on 16 vCPUs (AMD EPYC).", "r²SCAN single point in VASP, with Bader's charges by critic2 (110 atoms): 98 s on 32 vCPUs (AMD EPYC).", "single points in VASP (r²SCAN, HSE06), 2 runs (109 to 110 atoms): 365 to 988 s each on 32 vCPUs (AMD EPYC).", "single points of a free atom or molecule in VASP, in several spin states (r²SCAN, HSE06) (1 atoms): 46 s on 16 vCPUs (AMD EPYC)."]}